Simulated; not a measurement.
{"formula": "ZrPt2", "space_group": "I4/mmm", "property": "orbital make-up of the electronic states", "method": {"name": "r²SCAN, with Löwdin's projections of the states", "program": "our DFT code", "known_error": "In our tests on 61 crystals, our DFT code and VASP agreed within 0.05 eV on a centre and 1 point on a share nine times in ten, but another choice of orbitals often changes a share by 10 to 60% of itself, and typically moves a centre by 0.1 eV, or by 0.3 for an early metal's d and 0.7 for a metal's p."}, "notes": ["Our DFT code projects the states on free atoms' orbitals, made orthogonal by Löwdin's method, and our own script averages over energy, so counts and shares are approximate.", "A shell's centre is the mean energy of the middle 80% of its filled states, over all its element's atoms, and its marks are the means around their 10% and 90% points. Its count includes its share of the bonds, so a formally empty shell has one too.", "Energies are from the Fermi level, and states are counted down to −12 eV, or −17 for Zr 4d. A shell may have gaps between its marks, so its centre is a mean and needn't be a level. Weight in a distant band can pull a mark far out, and the centre too.", "Densities of states are of both spins, and are converged to about 5%, except beside narrow peaks and in dips. Those at the Fermi level are averaged over about 0.1 eV, so beside a steep edge they take in its tail.", "The rest of the states lies in shells that aren't named, such as most elements' outer s, or in no orbital, as between the atoms. Most metals' empty p shells aren't projected on, so their neighbours' counts and shares take in part of that weight.", "These states are calculated without spin–orbit coupling, which would split Pt 5d."], "values": {"filled_shells": {"Zr 4d": {"electrons_per_atom": 2.9, "centre_eV": -2.79, "lower_mark_eV": -5.2, "upper_mark_eV": -0.3}, "Pt 5d": {"electrons_per_atom": 9.0, "centre_eV": -2.88, "lower_mark_eV": -4.8, "upper_mark_eV": -0.9}}, "states_at_the_fermi_level_per_eV_per_atom": 0.5, "mean_states_per_eV_per_atom_in_ranges_from_the_fermi_level": {"−1.5 to 0 eV": 1.26, "−0.3 to 0 eV": 0.6, "0 to 0.3 eV": 0.37, "0 to 1.5 eV": 0.33}, "shares_at_the_fermi_level_percent": {"Zr 4d": 49, "Pt 5d": 24, "the rest": 27}, "states_at_the_fermi_level_per_eV_per_atom_of_its_element": {"Zr 4d": 0.74, "Pt 5d": 0.18}}, "structure": {"cell": {"a": 3.476, "c": 8.679}, "sites": [["Zr", "2a", 0, 0, 0], ["Pt", "4e", 0, 0, 0.3392]], "relaxed_in": "r²SCAN", "starting_structure": "a calculated one from the Alexandria database"}, "ground_state": {"method": "r²SCAN", "program": "our DFT code", "energy_above_hull_meV_per_atom": 74, "magnetic_order": "none"}, "notes_on_the_results": {"notes": ["Within 1.5 eV of the Fermi level the density of states, per eV and atom and averaged over about 0.1 eV, is highest (1.85) at −1.20 eV. Within 1.5 eV of the Fermi level it is lowest (0.27) at +0.45 eV."]}, "run_times": {"this_property": ["Our DFT code, r²SCAN single point with density of states (3 atoms, 11×11×11 k-mesh, 20×20×20 k-mesh for the density of states): 26 s on 4 vCPUs (Intel Xeon)."]}}